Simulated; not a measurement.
{"formula": "Ba2Ga3Sn", "space_group": "Pmm2", "property": "plasma frequency and Fermi velocity", "method": {"name": "r²SCAN", "program": "The DFT code and BoltzTraP2 26.3.1", "known_error": "In our tests on 28 metals, its plasma frequencies missed the measured ones by 13% in the median and were mostly too high, most of all in the magnets Fe and FeSn, at 1.7 and 2.6 times the measured."}, "notes": ["BoltzTraP2 interpolated the bands from 195 irreducible k-points. The sums over the Fermi surface are at 300 K, without spin–orbit coupling. The plasma frequency is Drude's, unscreened. All electrons are taken to have one mean free path λ, which isn't calculated. Correlations that make electrons heavier are left out."], "values": {"plasma_frequency_eV": 2.48, "rms_fermi_velocity_1e5_m_per_s": 4.18, "resistivity_times_mean_free_path_1e-16_ohm_m2": 34.2, "lowest_plasma_frequency_eV": 2.33, "highest_plasma_frequency_eV": 2.66, "resistivity_times_mean_free_path_along_best_axis_1e-16_ohm_m2": 30.9, "resistivity_times_mean_free_path_along_worst_axis_1e-16_ohm_m2": 38.3}, "structure": {"cell": {"a": 4.502, "b": 5.174, "c": 7.822}, "sites": [["Ba", "1a", 0, 0, 0], ["Ba", "1c", 0.5, 0, 0.495], ["Ga", "1b", 0, 0.5, 0.3259], ["Ga", "1b", 0, 0.5, 0.6452], ["Ga", "1d", 0.5, 0.5, 0.18], ["Sn", "1d", 0.5, 0.5, 0.8321]], "relaxed_in": "r²SCAN", "starting_structure": "a calculated one from the Alexandria database"}, "ground_state": {"method": "r²SCAN", "program": "dft", "energy_above_hull_meV_per_atom": 8, "magnetic_order": "none"}, "notes_on_the_results": {"notes": ["The plasma frequency is 2.66 eV along c, 2.42 along a and 2.33 along b, with a root mean square of 2.48. On their own k-mesh, these sums have 0.41 states per eV and atom at the Fermi level.", "The resistivity times λ is 30.9 × 10⁻¹⁶ Ω m² along c, 34.1 along a and 38.3 along b, with a harmonic mean of 34.2.", "The remaining notes are on the crystal's structure and ground state.", "The crystal lies 8 meV per atom above another structure of this formula, one from Alexandria in space group Fmmm."]}, "run_times": {"this_property": ["r²SCAN single point with band energies (6 atoms, 240 k-points, bands at 81 k-points): 26 s on 4 vCPUs (Intel Xeon).", "r²SCAN single point with band energies, 2 runs (6 atoms, 240 k-points): 8 s (bands at 195 k-points) and 12 s (bands at 320 k-points) on 16 vCPUs (AMD EPYC).", "BoltzTraP2, band interpolation and Boltzmann transport, 2 runs (6 atoms, 5 bands): 2 s (81 irreducible k-points) and 3 s (195 irreducible k-points) on 4 vCPUs (AMD EPYC).", "Together these used 7.4 vCPU-minutes."]}}